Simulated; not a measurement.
{"stack_from_the_bottom_up": "Al-terminated CuAl2(110) | 4 atomic planes of Ta(110) | Al-terminated CuAl2(110)", "subject": "The electrical resistance and the adhesion of a thin crystalline layer between two conductors, as at the floor of a via in a chip's wiring.", "series": ["Conductors on both sides of 4 atomic planes of Ta(110) (what changes is the conductor, and with it the match of the lattices)", "Liners between two crystals of Al-terminated CuAl2(110) (what changes is the liner, which is one sheet, a film of about 1 nm, or a few such films)"], "method": {"structure": "Plane-wave PAW r²SCAN in our DFT code, at 0 K, with a smooth cutoff centred on 450 eV and no spin–orbit coupling. The slab has 192 atoms and 80 Å², with vacuum beyond it and a dipole correction. Its crystals share one plane lattice, at which each bulk was relaxed along the normal. Each lead's outer planes keep that bulk's spacing, and the upper ones move as one block. The rest was relaxed with 10 k-points in the plane and 0.2 eV of Gaussian smearing, without spin.", "search": "The learned potentials PET-MAD-XS and PET-MAD proposed forms, in 810 relaxations and short anneals. Those varied each crystal's translation and twin, and the number of each lead's atoms at its face (by whole formula units), which come from or go to its bulk. The first, independent searches ended 0.00 and 0.02 J/m² over PET-MAD's lowest, and others went on from their forms, so a lower one may well exist. r²SCAN relaxed 7 forms, and a further search followed. It held a compound lead's face at a fixed, higher count of atoms, in 5 separate runs on the same potentials, with 420 relaxations and anneals in all. Added atoms could reach further out by their own volume, but forms whose first layers mixed were set aside. Searches like the first, with that room, went on from its lowest forms for 540 more. r²SCAN relaxed 17 new forms, and the lowest of all that kept both leads' crystals whole is given. The faces, their terminations and orientation, and the repeat were chosen, and not searched. The interfaces were kept sharp, so mixing and reaction weren't tried.", "resistance": "Landauer transmission at zero bias between two semi-infinite perfect crystals, from plane-wave PAW DFT in our DFT code, in r²SCAN, PBEsol and LAK (the meta-GGA of Lebeda, Aschebrock and Kümmel), all on one structure. The junction's potential comes from a slab of 312 atoms, with about 15 Å or more of each crystal, k-points that span 38 Å or more, a Gaussian smearing of 0.1 eV and no search for lower electronic states. Each crystal's potential comes from a bulk run of its own. The plane waves fade out smoothly around 450 eV in r²SCAN, 360 eV in PBEsol and 570 eV in LAK. The conductance per area, G, is averaged over the electrons' energies at 300 K, with the atoms at rest, and is summed over 62 inequivalent k-points in r²SCAN, on a fixed mesh of 20×6. With G₁ and G₂ the perfect crystals' ballistic conductances, the specific resistance is 1/G − (1/G₁ + 1/G₂)/2, a formula that takes the arriving electrons' directions to be randomised. 1 fΩ m² is 10⁻¹⁵ Ω m².", "adhesion": "The work of adhesion parts two materials. A bare lead is left with a perfect, pure face, for which any atoms come from or go to its bulk, and a film stays on its other side. The stack has the same layers from both ends, so only its upper side was parted. Each half keeps the stack's plane lattice, and was shaken and relaxed by r²SCAN, with no search for reconstructions. The energies are single points with 24 k-points and 0.15 eV of smearing, extrapolated to none, each with a search for lower electronic states, which tries other magnetic orders in r²SCAN only. PBEsol and RPBE use r²SCAN's structures, scaled evenly to their own mean volume of the two leads."}, "checks_and_errors": {"resistance": "This method missed its lab check. On sharp joins of 27 pairs of elemental metals, the main method differed from the resistances measured in cold, mostly sputtered multilayers by a factor of 1.8 on average, with 16 too high, and several off by over threefold. A magnet counted by a quarter of the sum of its two spins' resistances. Without the 4 pairs that mix most in those samples the mean factor was 1.6. Where two pairs' measurements differ by over 75%, it ordered them rightly 83% of the time. Through a layer of h-BN it was many orders of magnitude under the one measurement, whose transferred sheet may not have been in clean contact. We found no usable measurement for a conducting liner, a residue or a compound's join. As a second code, SIESTA with TBtrans repeated 88 of our smaller junctions in PBEsol, on the same structures and by the same formula. Of those, 53 had a liner or residue, and 81 were drawn at random. It gave no result on 2 more. It hadn't finished 2 more. Our DFT code's whole resistance differed from SIESTA's by a median 1.9%, and by at most 17%.", "adhesion": "Works of adhesion missed our lab check, on 12 similar pairs, nearly all with Cu. Clean cells at 0 K differed from the measurements, most of which were made hot, by 99% of their size on average (10 too high).", "our_tests_of_these_stacks": "In 12 stacks, longer leads with refined k-points moved the resistance by under 4%, but by 9% through graphene. In eight, denser k-points moved the work by under 1%. Relaxing 4 Å more of each lead moved the work by up to 3%, and the resistance by up to 4% in six joins and by 5, 9 and 21% through three crystalline films. In 11 such stacks drawn at random, a search of twice the effort from another seed found a form over 0.01 J/m² lower once, by 0.08 J/m². The match matters more: Mo(001) | TiN(001) | Mo(001) had about three times the resistance and twice the adhesion with Mo[100] along TiN[110], atom for atom, as with their cube axes aligned, at 8:9 cells. ", "limits": "The film has no vacancies or grain boundaries, and its atoms are at rest, so it lacks a real film's own resistivity, and its resistance needn't rise with its thickness. A real liner is often amorphous, off its formula or oxidised. A small repeat has no widely spaced misfit dislocations, and fixes the crystals' orientation and strain."}, "layers_in_r²SCAN": {"lower CuAl2": {"crystal": "θ phase", "surface_cells": 4, "principal_strains_in_the_plane_percent": [-0.9, -0.9], "strain_along_the_normal_percent": 0.7}, "Ta": {"crystal": "bcc", "surface_cells": 10, "principal_strains_in_the_plane_percent": [1.8, 1.8], "height_from_its_lowest_atom_to_its_highest_A": 7.01, "mean_and_largest_distance_of_an_atom_from_its_crystal's_site_A": [0.09, 0.17], "least_angle_between_its_closest_rows_and_those_of_the_crystal_below_deg": 3}, "upper CuAl2": {"crystal": "θ phase", "surface_cells": 4, "principal_strains_in_the_plane_percent": [-0.9, -0.9], "strain_along_the_normal_percent": 0.7, "least_angle_between_its_closest_rows_and_those_of_the_crystal_below_deg": 3}, "atoms_added_to_the_lower_and_the_upper_lead's_perfect_face": [12, 12]}, "resistance": {"by_method": {"r²SCAN": {"specific_resistance_fOhm_m2": 2.48, "conductance_per_fOhm_m2": 0.2775, "perfect_crystal's_ballistic_conductance_per_fOhm_m2": 0.893, "percent_of_channels_reflected": 68.9, "change_in_the_resistance_on_every_other_k_point_percent": 1.4}, "PBEsol": {"specific_resistance_fOhm_m2": 2.3, "conductance_per_fOhm_m2": 0.2946, "perfect_crystal's_ballistic_conductance_per_fOhm_m2": 0.918, "percent_of_channels_reflected": 67.9, "change_in_the_resistance_on_every_other_k_point_percent": 2.8}, "LAK": {"specific_resistance_fOhm_m2": 2.7, "conductance_per_fOhm_m2": 0.2611, "perfect_crystal's_ballistic_conductance_per_fOhm_m2": 0.881, "percent_of_channels_reflected": 70.4, "change_in_the_resistance_on_every_other_k_point_percent": 2.1}}, "range_across_methods_as_percent_of_their_mean": 15.7, "what_it_adds_to_a_via_of_10_by_10_nm_in_r²SCAN_ohm": 24.8}, "adhesion": {"Ta | upper CuAl2": {"work_of_adhesion_J_m2": {"r²SCAN": 3.61, "PBEsol": 3.6, "RPBE": 2.96}, "work_functions_of_the_parted_faces_in_r²SCAN_eV": {"lower half": 4.77, "upper half": 4.36}}}, "with_copper_for_comparison": {"Cu(111) | 4 atomic planes of Ta(110) | Cu(111)": {"specific_resistance_fOhm_m2": {"r²SCAN": 1.41, "PBEsol": 1.27, "LAK": 1.63}, "work_of_adhesion_J_m2": {"r²SCAN": 3.49, "PBEsol": 3.61, "RPBE": 2.76}}}, "bonds_and_charges_in_r²SCAN": {"lower CuAl2 | Ta": {"spacing_of_the_two_first_layers_A": 2.31, "their_ranges_of_heights_A": [0.61, 0.15], "pairs_of_the_two_materials": {"Al-Ta": {"shortest_A": 2.67, "within_3.19_A": {"per_nm2": 37.5, "mean_A": 2.84}}}, "atoms_at_the_interface": {"lower CuAl2": {"Al": {"atoms": 12}}, "Ta": {"Ta": {"atoms": 10}}}}, "Ta | upper CuAl2": {"spacing_of_the_two_first_layers_A": 2.31, "their_ranges_of_heights_A": [0.15, 0.61], "pairs_of_the_two_materials": {"Ta-Al": {"shortest_A": 2.67, "within_3.19_A": {"per_nm2": 37.5, "mean_A": 2.84}}}, "atoms_at_the_interface": {"Ta": {"Ta": {"atoms": 10}}, "upper CuAl2": {"Al": {"atoms": 12}}}}, "the leads' deeper relaxed planes": {"lower CuAl2": {"Al": {"atoms": 16}, "Cu": {"atoms": 8}}, "upper CuAl2": {"Al": {"atoms": 16}, "Cu": {"atoms": 8}}}}, "notes": ["The given form has 12 atoms added to each lead's perfect face. That takes diffusion, so a real interface needn't reach it. ", "In r²SCAN, PBEsol and LAK: a crystal's potential in the slab strays from its bulk's by over 0.15 eV somewhere, so the slab may be too short.", "The first layer of a lead with added atoms, whose spacing is given, ends at the widest gap in height that begins within 1 Å of its outermost atom."], "structure": {"about": "The relaxed slab. Its first 28 atoms and its next 28 are perfect crystal, which the lower and the upper lead continue.", "cell_A": [[4.7576, 0.0, 0.0], [0.0, 16.8246, 0.0], [0.0, 0.0, 45.0]], "atoms_A": [["Al", 0.785, 1.455, 10.774], ["Al", 3.164, 5.661, 10.774], ["Al", 0.785, 9.867, 10.774], ["Al", 3.164, 14.074, 10.774], ["Al", 3.164, 0.111, 9.424], ["Al", 0.785, 4.317, 9.424], ["Al", 3.164, 8.523, 9.424], ["Al", 0.785, 12.729, 9.424], ["Al", 3.164, 2.799, 9.424], ["Al", 0.785, 7.005, 9.424], ["Al", 3.164, 11.211, 9.424], ["Al", 0.785, 15.418, 9.424], ["Al", 0.785, 1.455, 8.075], ["Al", 3.164, 5.661, 8.075], ["Al", 0.785, 9.867, 8.075], ["Al", 3.164, 14.074, 8.075], ["Cu", 1.974, 16.177, 7.288], ["Cu", 4.353, 3.558, 7.288], ["Cu", 1.974, 7.764, 7.288], ["Cu", 4.353, 11.97, 7.288], ["Cu", 4.353, 16.177, 7.288], ["Cu", 1.974, 3.558, 7.288], ["Cu", 4.353, 7.764, 7.288], ["Cu", 1.974, 11.97, 7.288], ["Al", 3.164, 1.455, 6.5], ["Al", 0.785, 5.661, 6.5], ["Al", 3.164, 9.867, 6.5], ["Al", 0.785, 14.074, 6.5], ["Al", 3.17, 16.595, 36.574], ["Al", 0.792, 12.389, 36.574], ["Al", 3.17, 8.183, 36.574], ["Al", 0.792, 3.977, 36.574], ["Al", 0.792, 15.251, 37.923], ["Al", 3.17, 11.045, 37.923], ["Al", 0.792, 6.839, 37.923], ["Al", 3.17, 2.633, 37.923], ["Al", 0.792, 1.115, 37.923], ["Al", 3.17, 13.733, 37.923], ["Al", 0.792, 9.527, 37.923], ["Al", 3.17, 5.321, 37.923], ["Al", 3.17, 16.595, 39.272], ["Al", 0.792, 12.389, 39.272], ["Al", 3.17, 8.183, 39.272], ["Al", 0.792, 3.977, 39.272], ["Cu", 1.981, 1.874, 40.06], ["Cu", 4.36, 14.492, 40.06], ["Cu", 1.981, 10.286, 40.06], ["Cu", 4.36, 6.08, 40.06], ["Cu", 4.36, 1.874, 40.06], ["Cu", 1.981, 14.492, 40.06], ["Cu", 4.36, 10.286, 40.06], ["Cu", 1.981, 6.08, 40.06], ["Al", 0.792, 16.595, 40.847], ["Al", 3.17, 12.389, 40.847], ["Al", 0.792, 8.183, 40.847], ["Al", 3.17, 3.977, 40.847], ["Ta", 4.211, 11.508, 20.313], ["Ta", 1.891, 13.26, 20.178], ["Ta", 4.444, 14.883, 20.176], ["Ta", 2.124, 16.635, 20.308], ["Ta", 4.497, 1.451, 20.274], ["Ta", 2.122, 3.094, 20.307], ["Ta", 4.44, 4.85, 20.167], ["Ta", 1.892, 6.472, 20.167], ["Ta", 4.207, 8.226, 20.303], ["Ta", 1.834, 9.864, 20.277], ["Ta", 4.307, 9.873, 22.565], ["Ta", 1.929, 11.559, 22.538], ["Ta", 4.336, 13.245, 22.528], ["Ta", 1.985, 14.885, 22.515], ["Ta", 4.398, 16.584, 22.525], ["Ta", 2.025, 1.461, 22.562], ["Ta", 4.404, 3.146, 22.53], ["Ta", 1.995, 4.834, 22.516], ["Ta", 4.35, 6.472, 22.507], ["Ta", 1.934, 8.171, 22.524], ["Ta", 4.405, 8.172, 24.782], ["Ta", 2.02, 9.874, 24.822], ["Ta", 4.362, 11.573, 24.839], ["Ta", 1.96, 13.211, 24.83], ["Ta", 4.308, 14.899, 24.815], ["Ta", 1.929, 16.584, 24.784], ["Ta", 4.314, 1.461, 24.821], ["Ta", 1.969, 3.16, 24.831], ["Ta", 4.376, 4.8, 24.819], ["Ta", 2.026, 6.485, 24.809], ["Ta", 4.501, 6.536, 27.034], ["Ta", 2.12, 8.181, 27.07], ["Ta", 4.505, 9.819, 27.044], ["Ta", 2.063, 11.573, 27.18], ["Ta", 4.271, 13.195, 27.179], ["Ta", 1.832, 14.95, 27.039], ["Ta", 4.215, 16.594, 27.071], ["Ta", 1.83, 1.411, 27.039], ["Ta", 4.268, 3.162, 27.17], ["Ta", 2.064, 4.785, 27.169], ["Al", 3.518, 9.869, 17.928], ["Al", 1.075, 11.354, 18.092], ["Al", 0.502, 16.787, 18.088], ["Al", 0.5, 2.943, 18.088], ["Cu", 4.432, 7.742, 15.915], ["Cu", 3.168, 14.069, 15.857], ["Cu", 1.903, 16.156, 15.924], ["Cu", 1.899, 3.572, 15.917], ["Cu", 2.037, 7.757, 15.838], ["Cu", 4.434, 11.983, 15.927], ["Cu", 4.298, 16.17, 15.837], ["Cu", 0.726, 1.452, 16.015], ["Al", 3.23, 9.865, 14.981], ["Al", 0.789, 14.069, 14.783], ["Al", 3.104, 1.449, 14.98], ["Al", 0.787, 5.657, 14.775], ["Al", 0.809, 11.228, 13.712], ["Al", 3.138, 15.466, 13.686], ["Al", 0.76, 2.811, 13.708], ["Al", 3.189, 7.056, 13.682], ["Al", 0.812, 8.505, 13.709], ["Al", 3.196, 12.674, 13.688], ["Al", 0.767, 0.088, 13.711], ["Al", 3.141, 4.261, 13.683], ["Al", 3.188, 9.867, 12.333], ["Al", 0.785, 14.073, 12.206], ["Al", 3.141, 1.455, 12.332], ["Al", 0.785, 5.661, 12.201], ["Cu", 4.362, 7.78, 11.556], ["Cu", 1.986, 11.96, 11.565], ["Cu", 4.343, 16.186, 11.565], ["Cu", 1.966, 3.542, 11.556], ["Cu", 1.986, 7.776, 11.561], ["Cu", 4.362, 11.955, 11.554], ["Cu", 1.967, 16.191, 11.554], ["Cu", 4.342, 3.548, 11.561], ["Al", 3.366, 12.723, 18.02], ["Al", 2.965, 4.31, 18.013], ["Al", 2.815, 1.456, 17.927], ["Al", 3.366, 7.007, 18.011], ["Al", 1.074, 8.374, 18.086], ["Cu", 4.295, 3.556, 15.837], ["Cu", 0.851, 9.863, 16.016], ["Cu", 3.166, 5.657, 15.85], ["Al", 2.971, 15.42, 18.017], ["Al", 0.79, 14.07, 17.486], ["Al", 0.787, 5.659, 17.479], ["Cu", 2.04, 11.968, 15.84], ["Al", 0.437, 8.176, 29.419], ["Al", 2.88, 6.692, 29.255], ["Al", 3.453, 1.258, 29.258], ["Al", 3.455, 15.101, 29.258], ["Cu", 4.278, 10.303, 31.432], ["Cu", 0.787, 3.975, 31.488], ["Cu", 2.051, 1.888, 31.422], ["Cu", 2.055, 14.473, 31.427], ["Cu", 1.916, 10.286, 31.511], ["Cu", 4.279, 6.061, 31.421], ["Cu", 4.413, 1.876, 31.509], ["Cu", 3.229, 16.593, 31.329], ["Al", 0.724, 8.18, 32.366], ["Al", 3.166, 3.976, 32.564], ["Al", 0.851, 16.596, 32.365], ["Al", 3.167, 12.388, 32.572], ["Al", 3.147, 6.818, 33.635], ["Al", 0.817, 2.58, 33.66], ["Al", 3.194, 15.235, 33.638], ["Al", 0.765, 10.991, 33.665], ["Al", 3.143, 9.541, 33.64], ["Al", 0.759, 5.372, 33.659], ["Al", 3.188, 1.133, 33.635], ["Al", 0.814, 13.786, 33.664], ["Al", 0.767, 8.183, 35.015], ["Al", 3.17, 3.977, 35.14], ["Al", 0.814, 16.596, 35.014], ["Al", 3.17, 12.389, 35.145], ["Cu", 4.351, 10.271, 35.792], ["Cu", 1.968, 6.089, 35.782], ["Cu", 4.37, 1.864, 35.782], ["Cu", 1.989, 14.508, 35.791], ["Cu", 1.97, 10.275, 35.786], ["Cu", 4.35, 6.095, 35.793], ["Cu", 1.989, 1.859, 35.793], ["Cu", 4.37, 14.503, 35.787], ["Al", 0.589, 5.323, 29.327], ["Al", 0.99, 13.734, 29.333], ["Al", 1.141, 16.589, 29.418], ["Al", 0.588, 11.037, 29.337], ["Al", 2.881, 9.67, 29.261], ["Cu", 4.417, 14.488, 31.51], ["Cu", 3.104, 8.182, 31.332], ["Cu", 0.788, 12.388, 31.495], ["Al", 0.984, 2.626, 29.329], ["Al", 3.165, 3.975, 29.861], ["Al", 3.169, 12.387, 29.867], ["Cu", 1.917, 6.076, 31.507]]}, "run_times": ["r²SCAN relaxation of a bulk crystal, in our DFT code, 2 runs (6 atoms): 8 to 13 s each on 16 vCPUs (AMD EPYC).", "r²SCAN relaxation of a bulk crystal, in our DFT code (1 atoms): 5 s on 8 vCPUs (AMD EPYC).", "r²SCAN relaxation of the bulk crystals on their common plane lattice, in our DFT code (6 atoms): 81 s on 16 vCPUs (AMD EPYC).", "search for the stack's forms with the learned potentials PET-MAD-XS and PET-MAD, 6 runs (168 to 192 atoms): 1,236 to 2,836 s each on 16 vCPUs (AMD EPYC).", "r²SCAN relaxation of the stack, in our DFT code, 7 runs (162 to 171 atoms): 20 to 38 s each on one H200.", "r²SCAN single point of a strained bulk crystal, in our DFT code, 2 runs (6 atoms): 60 s each on 16 vCPUs (AMD EPYC).", "search at one count of a lead's atoms with the learned potentials PET-MAD-XS and PET-MAD, 5 runs (171 to 195 atoms): 259 to 1,444 s each on 16 vCPUs (AMD EPYC, Intel Xeon).", "r²SCAN relaxation of the stack, in our DFT code, 17 runs (174 to 192 atoms): 22 to 41 s each on one H100.", "r²SCAN single point, in our DFT code, 2 runs (116 to 192 atoms): 76 to 86 s each on one H100.", "r²SCAN relaxation of one of the parted halves, in our DFT code, 2 runs (64 to 116 atoms): 10 to 17 s each on one H100.", "PBEsol relaxation of a bulk crystal, in our DFT code, 2 runs (6 atoms): 15 s each on 16 vCPUs (AMD EPYC).", "PBEsol single point, in our DFT code, 2 runs (116 to 192 atoms): 32 to 45 s each on one H100.", "RPBE relaxation of a bulk crystal, in our DFT code, 2 runs (6 atoms): 14 to 29 s each on 16 vCPUs (AMD EPYC).", "RPBE single point, in our DFT code, 2 runs (116 to 192 atoms): 38 to 49 s each on one H100.", "r²SCAN single point, in our DFT code (64 atoms): 458 s on 16 vCPUs (AMD EPYC).", "PBEsol single point, in our DFT code (64 atoms): 185 s on 16 vCPUs (AMD EPYC).", "RPBE single point, in our DFT code (64 atoms): 305 s on 16 vCPUs (Intel Xeon).", "PBEsol single point of a strained bulk crystal, in our DFT code, 2 runs (6 atoms): 30 to 50 s each on 16 vCPUs (AMD EPYC, Intel Xeon).", "RPBE single point of a strained bulk crystal, in our DFT code, 2 runs (6 atoms): 38 to 49 s each on 16 vCPUs (AMD EPYC, Intel Xeon).", "r²SCAN transmission in our DFT code (312 atoms): 124 s on one H100.", "PBEsol transmission in our DFT code (312 atoms): 100 s on one H100.", "LAK transmission in our DFT code (312 atoms): 162 s on one H100.", "r²SCAN single point, in our DFT code, 2 runs (168 atoms): 78 s each on one H200.", "PBEsol single point, in our DFT code (168 atoms): 39 s on one H200.", "RPBE single point, in our DFT code (168 atoms): 40 s on one H200.", "r²SCAN transmission in our DFT code (288 atoms): 103 s on one H200.", "PBEsol transmission in our DFT code (288 atoms): 71 s on one H200.", "LAK transmission in our DFT code (288 atoms): 141 s on one H200."]}